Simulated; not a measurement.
{"formula": "MoNiPt2", "space_group": "I4/mmm", "property": "magnetic ordering temperature, exchange couplings and magnons", "method": {"name": "r²SCAN linear response, with a classical Monte Carlo", "program": "The DFT code and UppASD 6.0.2"}, "notes": ["The spins are turned slightly, with all the electrons free to relax, and the energy is mapped on E = −Σ J e·e over pairs of unit vectors, so a positive J favours parallel spins.", "The Curie–Weiss temperature is much rougher than an ordering temperature, and can have the wrong sign where couplings compete.", "A coupling's neighbours are the number of such pairs that an atom of its first site has, on average.", "The values leave out spin–orbit coupling."], "caution": "Some of these results are doubtful; see the notes after them.", "structure": {"cell": {"a": 3.798, "c": 7.789}, "sites": [["Mo", "2a", 0, 0, 0], ["Ni", "2b", 0, 0, 0.5], ["Pt", "4d", 0, 0.5, 0.25]], "relaxed_in": "r²SCAN", "starting_structure": "a calculated one from the Alexandria database"}, "values": {"curie_temperature_K": 56, "mean_field_temperature_K": 69, "curie_weiss_temperature_K": 69, "model_keeps_the_order": true, "magnon_bandwidth_meV": 174, "spin_wave_stiffness_meV_Å2": 283, "exchange_stiffness_pJ_per_m": 0.78, "mean_spins_with_what_they_induce_μB": {"Mo": 0.39}, "chief_couplings": [{"pair": "Mo–Mo", "distance_Å": 3.8, "neighbours": 4, "J_meV": 0.28}, {"pair": "Mo–Mo", "distance_Å": 4.73, "neighbours": 8, "J_meV": 0.91}, {"pair": "Mo–Mo", "distance_Å": 5.37, "neighbours": 4, "J_meV": 2.47}, {"pair": "Mo–Mo", "distance_Å": 7.16, "neighbours": 16, "J_meV": 0.1}, {"pair": "Mo–Mo", "distance_Å": 7.6, "neighbours": 4, "J_meV": -0.63}, {"pair": "Mo–Mo", "distance_Å": 8.49, "neighbours": 8, "J_meV": 0.18}, {"pair": "Mo–Mo", "distance_Å": 10.74, "neighbours": 4, "J_meV": -0.79}]}, "ground_state": {"method": "r²SCAN", "program": "dft", "energy_above_hull_meV_per_atom": 35, "magnetic_order": "ferromagnetic"}, "notes_on_the_results": {"notes": ["In this calculation it is a metal.", "All of one atom's couplings add up to: Mo +17.9 meV. The model fades them out between 12 and 24 Å, and each sum is of the faded ones, though the chief couplings are given whole.", "In the model this order is stable against every small turn, so no spiral, canting or other order lies lower.", "Moments this small change their size as they turn, which the model leaves out, so the temperatures may be wrong by a factor of two or more.", "The magnons are from linear spin-wave theory without anisotropy. Their stiffness is the geometric mean of three principal values that run from 200 to 590 meV Å². The higher magnons would be broadened by the electrons' spin flips. The model holds these small moments at a fixed size, so its magnons may be far off.", "The response is on a k-mesh of 2,025 points, with a smearing of 0.1 eV.", "A metal's distant couplings converge slowly. In our test on 142 metals of up to 16 atoms, by the force theorem, a k-mesh 1.5 times as fine, with the couplings faded out by 36 Å, changed the mean-field temperature by a median 1%. It changed those stiffnesses and magnon speeds that we would give as values by a median 3%, and one in ten by over 14%, and it reversed the order's stability against small turns in 9 of the metals.", "The remaining notes are on the crystal's structure and ground state.", "DFT often gives a metal weak moments that the real one lacks, so this one's may not be real."]}, "run_times": {"this_property": ["r²SCAN single point (4 atoms, 245 k-points, spin-polarised, light settings): 6 s on 4 vCPUs (Intel Xeon).", "r²SCAN single point with exchange couplings (4 atoms, 2,025 k-points, spin-polarised): 5.9 min on 4 vCPUs (Intel Xeon).", "UppASD, classical Heisenberg Monte Carlo temperature scan with the model's ground state and spin waves (1 spin and 499 couplings per cell, supercells of some thousands of spins): 10 min on 2 vCPUs (AMD EPYC).", "Together these used 44 vCPU-minutes."]}}